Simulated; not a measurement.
{"material": "amorphous SiO₂/largely crystalline HfO₂ with an oxide layer of 75% Po and 25% Ra", "family": "dipole layers between amorphous silica and largely crystalline hafnia", "design": {"dopant": "Ra", "codopant": "Po", "share": 75}, "added_cations_1e14_per_cm2": {"Po": 5.44, "Ra": 1.81}, "method": "Learned potentials made this structure. NEP89 quenched the two films, and PET-MAD relaxed them, and then, with every mass set to 25 u, melted the middle of the stack at 5000 K, held it at 3200 K for 4.5 ps, cooled it to 1400 K in 9 ps and then to 100 K, and relaxed it. r²SCAN at 500 eV (PAW, Γ point, dipole correction) then relaxed it for up to 12 steps, towards 0.12 eV/Å. Atoms tagged 0 stayed where the potentials put them, and those tagged 2 moved as one body. The undoped stacks' and crystalline oxides' values were calculated beforehand in the DFT code, with the same PAW files. A threshold shift is the vacuum step of a blank, which is the same stack with a layer of HfO₂, less this stack's.", "check_against_measurements": "This method missed its check: for six elements, differences between mean shifts were 0.32 V off, where 0.25 was allowed and predicting no change gives 0.44. That supports a large change's direction, and not its size. The other quantities are unchecked. No measured shift was compared for Po. No measured shift was compared for Ra.", "limits": "There is no silicon channel, gate metal or fixed charge, and the layer was put at the interface by hand. The potentials have no explicit long-range electrostatics. PET-MAD's energies favour large dipoles more than r²SCAN's do, so it probably exaggerates differences between layers. The slab's free faces can set its gap. The melt's height is fixed by an assumed volume for each oxide, which the added thickness mostly repeats.", "note": "This is one small glass. Its step scatters from glass to glass by 0.6 to 1.2 V, depending on the layer, so only the mean of many is a prediction. A state's shares are as the DFT code divides it among the atoms, and another division would give other shares.", "zero_of_the_shifts": "The blank only adds HfO₂ to HfO₂, which should shift nothing, yet its vacuum step lies 0.26 ± 0.05 V from that of the stack with no layer, for an unknown cause. So the zero of these shifts is unsure by about that much, and those from the blank were mostly more negative than the measured ones.", "threshold_shift_of_all_cells_V": {"mean": -1.266, "standard_error": 0.074, "cells": 126, "mean_from_the_stack_with_no_layer": -0.997}, "r2SCAN": {"vacuum_step_hafnia_less_silica_eV": -0.311, "slab_gap_eV": 2.568, "highest_filled_state_shares": {"O": 0.95, "Si": 0.0, "Hf": 0.05, "Po": 0.0, "Ra": 0.0}, "lowest_empty_state_shares": {"O": 0.47, "Si": 0.03, "Hf": 0.05, "Po": 0.45, "Ra": 0.01}, "threshold_shift_V": -2.075, "largest_force_left_eV_per_angstrom": 0.17, "dopants": {"Po": {"effective_coordination_number": 3.76, "oxygen_bond_angstrom": 2.091, "share_of_its_oxygens_on_Si": 0.46, "share_of_its_oxygens_on_Hf": 0.58}, "Ra": {"effective_coordination_number": 8.04, "oxygen_bond_angstrom": 2.845, "share_of_its_oxygens_on_Si": 0.33, "share_of_its_oxygens_on_Hf": 0.78}}, "Si_O_Si_bridges": 38, "oxygens_on_one_Si": 20, "O_O_bonds": 0}, "structure_from_the_learned_potentials": {"cell_angstrom": [10.5, 10.5, 30.0], "elements": "O Si Si Si O O O Si O O O Si Si O Si O Si Si Si O Si O O Si O O O Si Si O O O O O Si O O Si O O Si O O O O Si O O Si O O O O Si O Si O O O Si Si O O Si O O O O O O O O Hf O O Hf O O O O Hf O O Hf Hf O Hf O O O Hf O Hf O O O O O Hf O Hf O O O Hf O O Hf O O Hf Hf O O Hf O O O O Hf Hf O O O O Hf O Hf O O Hf O O O Hf O O O Hf O Hf O O Hf O O O Po O O O O O Po O Po O Ra O O Ra O O Po Po Po", "tags": "1110001111100100011011100101100111000101100000110010101100000111001000012121221112122112221111122121211122121111212222112211112222121122222211211111111111111111111111", "positions_angstrom": [[2.343, 2.874, 15.42], [5.015, 5.361, 10.989], [6.791, 6.844, 9.269], [1.159, 3.825, 6.164], [6.919, 7.622, 6.18], [6.469, 1.469, 6.401], [10.372, 4.312, 10.244], [0.727, 4.935, 11.545], [8.074, 2.565, 10.442], [4.171, 10.434, 11.448], [7.86, 5.722, 9.796], [8.874, 3.632, 6.49], [10.361, 4.846, 8.665], [1.834, 6.62, 18.599], [3.841, 4.795, 5.968], [1.033, 4.197, 7.751], [7.846, 0.888, 7.079], [7.22, 1.186, 10.113], [3.304, 9.636, 10.348], [4.77, 3.497, 5.569], [0.157, 10.116, 18.235], [10.034, 0.596, 10.648], [5.588, 7.113, 14.332], [8.081, 8.376, 7.064], [1.217, 0.791, 8.401], [5.877, 0.949, 13.004], [1.856, 8.238, 7.582], [3.899, 9.612, 16.183], [0.563, 10.439, 9.624], [8.982, 2.022, 6.783], [10.392, 9.069, 9.034], [9.903, 0.715, 17.266], [3.982, 5.939, 12.115], [10.1, 8.59, 12.553], [2.26, 1.358, 7.298], [3.602, 4.779, 7.567], [3.718, 9.927, 8.791], [4.863, 1.384, 11.805], [2.317, 4.683, 5.376], [5.675, 1.687, 10.407], [9.22, 2.131, 17.686], [7.567, 8.204, 8.623], [1.594, 2.268, 6.149], [10.159, 4.002, 5.538], [4.715, 6.122, 5.646], [6.066, 3.047, 6.452], [1.955, 7.464, 12.891], [1.789, 10.046, 10.598], [0.318, 7.854, 8.057], [0.245, 6.421, 8.831], [7.598, 9.469, 13.764], [8.157, 9.908, 6.522], [6.71, 3.892, 18.796], [4.162, 3.597, 8.51], [1.832, 5.867, 10.816], [2.762, 6.906, 11.618], [7.372, 3.883, 5.928], [3.384, 2.216, 8.11], [7.768, 0.681, 8.664], [3.17, 9.232, 7.415], [5.41, 7.195, 6.656], [4.247, 4.358, 9.956], [6.037, 4.396, 11.794], [0.338, 7.345, 13.209], [5.585, 6.609, 8.171], [2.811, 0.039, 6.522], [3.386, 8.051, 10.685], [9.612, 7.793, 6.936], [8.996, 4.578, 7.812], [4.389, 8.449, 6.724], [5.712, 3.369, 8.024], [5.769, 6.768, 10.577], [4.146, 0.024, 24.196], [2.594, 5.777, 15.601], [5.618, 0.025, 22.811], [2.698, 0.14, 20.422], [2.853, 8.782, 24.568], [8.138, 7.024, 22.616], [3.809, 1.785, 19.668], [7.012, 8.946, 20.853], [9.11, 10.217, 12.178], [8.141, 3.524, 22.618], [6.934, 5.246, 20.997], [4.146, 3.525, 24.198], [6.73, 5.278, 23.102], [1.553, 5.291, 20.877], [0.586, 4.83, 18.737], [5.613, 7.026, 22.808], [0.047, 1.774, 24.619], [0.046, 8.776, 24.621], [6.232, 3.788, 16.804], [3.223, 8.126, 16.175], [7.944, 3.539, 20.425], [1.633, 0.126, 18.674], [10.313, 3.305, 17.536], [2.892, 0.026, 22.61], [5.294, 8.774, 24.624], [1.825, 8.654, 20.899], [9.398, 3.524, 24.199], [10.331, 5.915, 17.173], [1.479, 5.279, 23.097], [1.653, 1.832, 21.059], [7.379, 6.925, 18.734], [0.281, 8.747, 17.381], [1.483, 1.777, 23.095], [0.362, 7.028, 22.806], [8.006, 2.551, 16.618], [6.733, 1.775, 23.104], [2.192, 3.704, 18.67], [4.568, 7.321, 19.466], [5.589, 9.071, 19.02], [5.711, 5.643, 19.436], [5.618, 3.526, 22.812], [4.13, 5.049, 20.482], [1.482, 8.777, 23.094], [0.367, 0.027, 22.805], [0.044, 5.276, 24.621], [5.291, 5.276, 24.624], [4.435, 9.789, 20.366], [2.952, 3.352, 20.46], [9.396, 7.026, 24.198], [8.144, 0.019, 22.618], [9.537, 4.646, 19.959], [9.764, 9.909, 19.601], [0.178, 7.148, 14.791], [7.972, 0.163, 20.276], [2.89, 3.527, 22.614], [9.4, 0.023, 24.198], [8.104, 5.278, 24.572], [8.107, 1.777, 24.573], [1.279, 7.188, 16.584], [2.85, 5.281, 24.568], [2.77, 0.229, 15.828], [8.756, 2.005, 19.232], [6.731, 8.776, 23.102], [2.886, 7.035, 22.612], [0.365, 3.528, 22.806], [2.854, 1.778, 24.567], [4.143, 7.027, 24.197], [5.294, 1.775, 24.624], [2.802, 6.888, 20.391], [4.991, 5.261, 17.536], [8.104, 8.775, 24.574], [4.49, 6.386, 15.901], [7.136, 10.231, 18.577], [7.461, 5.412, 16.163], [7.0, 1.8, 21.027], [5.709, 8.879, 13.355], [3.854, 2.486, 12.369], [1.188, 3.905, 12.662], [5.764, 7.822, 16.956], [7.706, 3.264, 13.628], [10.249, 6.002, 12.393], [3.08, 1.801, 17.176], [5.031, 4.47, 15.099], [8.014, 4.265, 11.49], [5.01, 2.231, 16.664], [10.028, 4.219, 15.055], [5.078, 9.799, 15.054], [4.394, 10.058, 17.649], [9.363, 7.375, 20.409], [7.459, 10.427, 11.098], [9.211, 1.068, 13.612], [3.298, 3.903, 13.958], [7.37, 1.409, 14.426], [7.727, 7.304, 16.775]]}, "structure_after_r2SCAN": {"cell_angstrom": [10.5, 10.5, 30.0], "elements": "O Si Si Si O O O Si O O O Si Si O Si O Si Si Si O Si O O Si O O O Si Si O O O O O Si O O Si O O Si O O O O Si O O Si O O O O Si O Si O O O Si Si O O Si O O O O O O O O Hf O O Hf O O O O Hf O O Hf Hf O Hf O O O Hf O Hf O O O O O Hf O Hf O O O Hf O O Hf O O Hf Hf O O Hf O O O O Hf Hf O O O O Hf O Hf O O Hf O O O Hf O O O Hf O Hf O O Hf O O O Po O O O O O Po O Po O Ra O O Ra O O Po Po Po", "tags": "1110001111100100011011100101100111000101100000110010101100000111001000012121221112122112221111122121211122121111212222112211112222121122222211211111111111111111111111", "positions_angstrom": [[2.544, 2.88, 15.276], [5.044, 5.36, 10.962], [6.82, 6.818, 9.253], [1.159, 3.825, 6.164], [6.919, 7.622, 6.18], [6.469, 1.469, 6.401], [10.381, 4.274, 10.209], [0.79, 4.907, 11.443], [8.064, 2.518, 10.53], [4.222, 10.375, 11.447], [7.86, 5.689, 9.798], [8.874, 3.632, 6.49], [10.361, 4.846, 8.665], [2.157, 6.534, 18.24], [3.841, 4.795, 5.968], [1.033, 4.197, 7.751], [7.846, 0.888, 7.079], [7.235, 1.148, 10.116], [3.323, 9.625, 10.341], [4.77, 3.497, 5.569], [0.436, 10.088, 17.921], [10.066, 0.636, 10.617], [5.766, 7.073, 13.924], [8.081, 8.376, 7.064], [1.217, 0.791, 8.401], [6.052, 1.015, 12.866], [1.856, 8.238, 7.582], [4.029, 9.613, 15.846], [0.58, 10.434, 9.619], [8.982, 2.022, 6.783], [10.392, 9.069, 9.034], [10.136, 0.615, 16.913], [3.98, 5.928, 12.054], [10.123, 8.534, 12.358], [2.26, 1.358, 7.298], [3.602, 4.779, 7.567], [3.718, 9.927, 8.791], [4.919, 1.35, 11.761], [2.317, 4.683, 5.376], [5.675, 1.608, 10.316], [9.518, 2.051, 17.354], [7.567, 8.204, 8.623], [1.594, 2.268, 6.149], [10.159, 4.002, 5.538], [4.715, 6.122, 5.646], [6.066, 3.047, 6.452], [1.966, 7.467, 12.761], [1.806, 10.022, 10.594], [0.318, 7.854, 8.057], [0.245, 6.421, 8.831], [7.744, 9.366, 13.641], [8.157, 9.908, 6.522], [7.002, 3.891, 18.398], [4.162, 3.597, 8.51], [1.865, 5.86, 10.696], [2.783, 6.889, 11.516], [7.372, 3.883, 5.928], [3.384, 2.216, 8.11], [7.768, 0.681, 8.664], [3.17, 9.232, 7.415], [5.41, 7.195, 6.656], [4.256, 4.357, 9.945], [6.031, 4.369, 11.768], [0.358, 7.321, 13.073], [5.585, 6.609, 8.171], [2.811, 0.039, 6.522], [3.436, 8.031, 10.607], [9.612, 7.793, 6.936], [8.996, 4.578, 7.812], [4.389, 8.449, 6.724], [5.712, 3.369, 8.024], [5.807, 6.77, 10.574], [4.455, -0.019, 23.813], [2.795, 5.766, 15.232], [5.928, -0.018, 22.428], [2.982, 0.066, 20.078], [3.163, 8.738, 24.185], [8.448, 6.98, 22.234], [4.148, 1.733, 19.28], [7.276, 8.911, 20.437], [9.17, 10.209, 12.145], [8.451, 3.481, 22.235], [7.262, 5.212, 20.615], [4.456, 3.481, 23.816], [7.04, 5.234, 22.719], [1.877, 5.211, 20.474], [0.915, 4.702, 18.419], [5.923, 6.982, 22.426], [0.356, 1.731, 24.236], [0.356, 8.732, 24.238], [6.508, 3.849, 16.421], [3.424, 8.1, 15.897], [8.228, 3.493, 20.063], [1.917, 0.145, 18.305], [10.666, 3.167, 17.236], [3.202, -0.018, 22.227], [5.603, 8.73, 24.241], [2.136, 8.606, 20.493], [9.708, 3.481, 23.816], [10.581, 5.834, 16.944], [1.789, 5.236, 22.714], [1.983, 1.801, 20.663], [7.642, 6.926, 18.35], [0.54, 8.683, 17.128], [1.793, 1.733, 22.712], [0.672, 6.985, 22.423], [8.318, 2.517, 16.282], [7.043, 1.731, 22.721], [2.578, 3.617, 18.278], [4.862, 7.294, 19.084], [5.903, 9.043, 18.649], [6.034, 5.63, 19.087], [5.928, 3.482, 22.429], [4.453, 5.017, 20.119], [1.792, 8.734, 22.711], [0.677, -0.017, 22.422], [0.354, 5.233, 24.238], [5.601, 5.233, 24.242], [4.728, 9.768, 19.965], [3.309, 3.299, 20.108], [9.705, 6.982, 23.815], [8.454, -0.025, 22.235], [9.864, 4.518, 19.617], [10.069, 9.898, 19.293], [0.2, 7.152, 14.648], [8.252, 0.121, 19.915], [3.2, 3.484, 22.232], [9.71, -0.021, 23.815], [8.414, 5.234, 24.189], [8.416, 1.734, 24.19], [1.498, 7.124, 16.334], [3.16, 5.238, 24.185], [2.91, 0.234, 15.559], [9.03, 1.948, 18.882], [7.041, 8.732, 22.719], [3.196, 6.991, 22.229], [0.675, 3.484, 22.423], [3.164, 1.735, 24.184], [4.452, 6.984, 23.814], [5.604, 1.731, 24.241], [3.124, 6.829, 20.027], [5.287, 5.298, 17.174], [8.414, 8.731, 24.192], [4.731, 6.414, 15.562], [7.421, 10.227, 18.182], [7.763, 5.435, 15.749], [7.278, 1.759, 20.645], [5.912, 8.849, 13.043], [3.885, 2.421, 12.291], [1.336, 3.876, 12.507], [6.096, 7.84, 16.498], [7.719, 3.253, 13.614], [10.302, 5.937, 12.31], [3.438, 1.745, 16.951], [5.217, 4.534, 14.768], [7.989, 4.215, 11.557], [5.355, 2.235, 16.219], [10.247, 4.115, 14.803], [5.13, 9.759, 14.64], [4.665, 10.063, 17.264], [9.724, 7.28, 20.023], [7.512, 10.353, 11.05], [9.273, 1.088, 13.547], [3.394, 3.91, 13.826], [7.453, 1.373, 14.402], [8.038, 7.289, 16.426]]}, "run_times": ["melt and quench of 2 cells with the learned potential PET-MAD, 64 runs (166 atoms): 2,063 to 6,003 s each on 4 vCPUs (AMD EPYC, Intel Xeon).", "r²SCAN relaxation, 128 runs (166 atoms): 557 to 3,109 s each on 16 vCPUs (AMD EPYC, Intel Xeon).", "HSE06 single point, 4 runs (166 atoms): 847 to 1,569 s each on 16 vCPUs (AMD EPYC, Intel Xeon)."]}